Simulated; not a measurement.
{"series": "Core levels of the products of the adsorption of HF on hydroxylated amorphous oxides", "what_changes": "the oxide", "about": "These values are gathered from the members' own records, and the series may have further members that aren't given here. A pair of members is compared in the methods that have both. The methods disagree on it if two put it in opposite orders, each by more than any stated margin, and it's otherwise too close to tell if one is within that margin. Signs are counted likewise. A percentage is null where the mean size is within the margin. Agreement between methods doesn't show that they're right.", "quantities": [{"quantity": "F 1s binding energy from the clean face's vacuum level, in eV", "methods_and_checks": ["Plane-wave PAW DFT in VASP 6.6.1, as the difference of total energies with and without a core hole, corrected on a surface for the hole's periodic images. Each functional takes the same structure, which r²SCAN+rVV10 in our DFT code relaxed, mostly from a learned potential's proposal. Each element's binding energies are tied to one measured line, so the functionals' agreement on their size shows little, and it's their changes between members that test them. The runs have a frozen core, and on our test molecules r²SCAN's 2p shifts of Al, Si, P and S were on average 6 to 7% larger than all-electron PySCF's, by up to 0.6 eV, and some metals' were off by as large a share or more. A small shift whose initial- and final-state parts nearly cancel can be off by a larger one. A member with unlike atoms of an element gives the sort that its note names. Unless the quantity names an element, that atom can be of another element from one member to the next, as the one that binds comes first. Outside metals each face has its own zero, its vacuum level, so a change of binding energy between faces includes that of their potentials, and spectra wouldn't show it as it stands. Members can differ in their site and coverage, and their own records have the known errors."], "members": [{"member": "amorphous Al₂O₃ with 7.2 OH per nm²", "note": "1s of F, bonded to Al of the surface; its sort is unchecked against measurements", "r²SCAN": 689.92, "HSE06": 689.86, "PBEsol": 689.9}, {"member": "amorphous InGaZnO₄ with 6.9 OH per nm²", "note": "1s of F, bonded to Ga of the surface; its sort is unchecked against measurements", "r²SCAN": 689.21, "HSE06": 689.18, "PBEsol": 689.2}, {"member": "amorphous HfO₂ with 6.7 OH per nm²", "note": "1s of F, bonded to Hf of the surface; its sort is unchecked against measurements", "r²SCAN": 688.76, "HSE06": 688.7, "PBEsol": 688.76}], "agreement": {"margin": 0.1, "all methods": {"on_each_member's_sign": {"agree": 3, "disagree": 0}, "on_each_pair's_order": {"agree": 3, "disagree": 0}}, "HSE06 against r²SCAN": {"on_each_member's_sign": {"agree": 3, "disagree": 0}, "on_each_pair's_order": {"agree": 3, "disagree": 0}, "mean_difference": -0.05, "mean_absolute_difference_as_percent_of_the_mean_size": 0.0, "mean_absolute_difference_in_changes_between_members_as_percent_of_their_mean_size": 2.6}, "PBEsol against r²SCAN": {"on_each_member's_sign": {"agree": 3, "disagree": 0}, "on_each_pair's_order": {"agree": 3, "disagree": 0}, "mean_difference": -0.01, "mean_absolute_difference_as_percent_of_the_mean_size": 0.0, "mean_absolute_difference_in_changes_between_members_as_percent_of_their_mean_size": 1.7}}}, {"quantity": "shift from free HF's F bonded to H, in eV", "methods_and_checks": ["Plane-wave PAW DFT in VASP 6.6.1, as the difference of total energies with and without a core hole, corrected on a surface for the hole's periodic images. Each functional takes the same structure, which r²SCAN+rVV10 in our DFT code relaxed, mostly from a learned potential's proposal. Each element's binding energies are tied to one measured line, so the functionals' agreement on their size shows little, and it's their changes between members that test them. The runs have a frozen core, and on our test molecules r²SCAN's 2p shifts of Al, Si, P and S were on average 6 to 7% larger than all-electron PySCF's, by up to 0.6 eV, and some metals' were off by as large a share or more. A small shift whose initial- and final-state parts nearly cancel can be off by a larger one. A member with unlike atoms of an element gives the sort that its note names. Unless the quantity names an element, that atom can be of another element from one member to the next, as the one that binds comes first. Outside metals each face has its own zero, its vacuum level, so a change of binding energy between faces includes that of their potentials, and spectra wouldn't show it as it stands. Members can differ in their site and coverage, and their own records have the known errors."], "members": [{"member": "amorphous Al₂O₃ with 7.2 OH per nm²", "note": "1s of F, bonded to Al of the surface; counted from free HF's F bonded to H; its sort is unchecked against measurements", "r²SCAN": -4.39, "HSE06": -4.45, "PBEsol": -4.41}, {"member": "amorphous InGaZnO₄ with 6.9 OH per nm²", "note": "1s of F, bonded to Ga of the surface; counted from free HF's F bonded to H; its sort is unchecked against measurements", "r²SCAN": -5.1, "HSE06": -5.13, "PBEsol": -5.1}, {"member": "amorphous HfO₂ with 6.7 OH per nm²", "note": "1s of F, bonded to Hf of the surface; counted from free HF's F bonded to H; its sort is unchecked against measurements", "r²SCAN": -5.55, "HSE06": -5.61, "PBEsol": -5.55}], "agreement": {"margin": 0.1, "all methods": {"on_each_member's_sign": {"agree": 3, "disagree": 0}, "on_each_pair's_order": {"agree": 3, "disagree": 0}}, "HSE06 against r²SCAN": {"on_each_member's_sign": {"agree": 3, "disagree": 0}, "on_each_pair's_order": {"agree": 3, "disagree": 0}, "mean_difference": -0.05, "mean_absolute_difference_as_percent_of_the_mean_size": 1.0, "mean_absolute_difference_in_changes_between_members_as_percent_of_their_mean_size": 2.6}, "PBEsol against r²SCAN": {"on_each_member's_sign": {"agree": 3, "disagree": 0}, "on_each_pair's_order": {"agree": 3, "disagree": 0}, "mean_difference": -0.00667, "mean_absolute_difference_as_percent_of_the_mean_size": 0.1, "mean_absolute_difference_in_changes_between_members_as_percent_of_their_mean_size": 1.7}}}, {"quantity": "shift from the substrate's own line, of a surface atom that the species has changed, in eV", "methods_and_checks": ["Plane-wave PAW DFT in VASP 6.6.1, as the difference of total energies with and without a core hole, corrected on a surface for the hole's periodic images. Each functional takes the same structure, which r²SCAN+rVV10 in our DFT code relaxed, mostly from a learned potential's proposal. Each element's binding energies are tied to one measured line, so the functionals' agreement on their size shows little, and it's their changes between members that test them. The runs have a frozen core, and on our test molecules r²SCAN's 2p shifts of Al, Si, P and S were on average 6 to 7% larger than all-electron PySCF's, by up to 0.6 eV, and some metals' were off by as large a share or more. A small shift whose initial- and final-state parts nearly cancel can be off by a larger one. A member with unlike atoms of an element gives the sort that its note names. Unless the quantity names an element, that atom can be of another element from one member to the next, as the one that binds comes first. Outside metals each face has its own zero, its vacuum level, so a change of binding energy between faces includes that of their potentials, and spectra wouldn't show it as it stands. Members can differ in their site and coverage, and their own records have the known errors."], "members": [{"member": "amorphous Al₂O₃ with 7.2 OH per nm²", "note": "2p3/2 of surface Al bonded to 4 O, and to F of the species; its sort is unchecked against measurements", "r²SCAN": 0.79, "HSE06": 0.83, "PBEsol": 0.77}, {"member": "amorphous InGaZnO₄ with 6.9 OH per nm²", "note": "2p3/2 of surface Ga bonded to 3 O, and to F of the species; its sort is unchecked against measurements", "r²SCAN": 0.64, "HSE06": 0.67, "PBEsol": 0.63}, {"member": "amorphous HfO₂ with 6.7 OH per nm²", "note": "4f7/2 of surface Hf bonded to 6 O, and to F of the species; its sort is unchecked against measurements", "r²SCAN": 0.6, "HSE06": 0.64, "PBEsol": 0.56}], "agreement": {"margin": 0.1, "all methods": {"on_each_member's_sign": {"agree": 3, "disagree": 0}, "on_each_pair's_order": {"agree": 2, "disagree": 0, "too_close_to_tell": 1}}, "HSE06 against r²SCAN": {"on_each_member's_sign": {"agree": 3, "disagree": 0}, "on_each_pair's_order": {"agree": 2, "disagree": 0, "too_close_to_tell": 1}, "mean_difference": 0.0367, "mean_absolute_difference_as_percent_of_the_mean_size": 5.4, "mean_absolute_difference_in_changes_between_members_as_percent_of_their_mean_size": 5.3}, "PBEsol against r²SCAN": {"on_each_member's_sign": {"agree": 3, "disagree": 0}, "on_each_pair's_order": {"agree": 2, "disagree": 0, "too_close_to_tell": 1}, "mean_difference": -0.0233, "mean_absolute_difference_as_percent_of_the_mean_size": 3.4, "mean_absolute_difference_in_changes_between_members_as_percent_of_their_mean_size": 15.8}}}]}